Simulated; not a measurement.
{"formula": "RhPSe", "space_group": "P2_1/c", "property": "band gap", "method": {"name": "HSE06, without phonons or spin–orbit coupling, but for the values that name the coupling", "program": "dft", "known_error": "In our tests on 13 compounds of Ru, Rh or Os without moments, to which it gave under 2.3 eV, HSE06's gap was always wider than the measured one, by 0.35 eV on average."}, "notes": ["HSE06's band edges were sought on its k-mesh, at points where the ground state's bands lie at or near their edges, and where its own levels pointed to a narrower gap. So a place that symmetry doesn't fix is usually taken from those bands, and is only rough.", "Coordinates of k are in the reciprocal axes of the conventional cell."], "structure": {"cell": {"a": 6.047, "b": 5.832, "c": 5.96, "beta": 103.38}, "sites": [["Rh", "4e", 0.2316, 0.0166, 0.244], ["P", "4e", 0.138, 0.1185, 0.856], ["Se", "4e", 0.3415, 0.619, 0.1611]], "relaxed_in": "r²SCAN", "starting_structure": "a calculated one from the Alexandria database"}, "values": {"band_gap_eV": 0.94, "gap_type": "indirect", "valence_top_at": "near k = (0.4, 0, −0.4)", "conduction_bottom_at": "near k = (0.54, 0.45, −0.4)", "least_direct_gap_eV": 1.54, "least_direct_gap_at": "zone-boundary point k = (0.5, 0.5, −0.5)", "band_gap_with_spin_orbit_eV": 0.92}, "ground_state": {"method": "r²SCAN", "program": "dft", "energy_above_hull_meV_per_atom": 22, "band_gap_eV": 0.51, "magnetic_order": "none"}, "notes_on_the_results": {"notes": ["The gap with spin–orbit coupling is HSE06's, less the 0.02 eV that the coupling takes from the gap in r²SCAN on this structure.", "The remaining notes are on the crystal's structure and ground state.", "The crystal lies 22 meV per atom above another structure of this formula, one from Alexandria in space group Pca2_1."]}, "run_times": {"this_property": ["HSE06 single point with band energies (12 atoms, 80 k-points, bands at 9 k-points): 17 s on 16 vCPUs (AMD EPYC).", "HSE06 single point (12 atoms, 80 k-points): 14 s on 16 vCPUs (AMD EPYC).", "r²SCAN+SOC single point with band energies (12 atoms, 80 k-points, with a search for the band edges over many further k-points): 9 s on 16 vCPUs (AMD EPYC).", "Together these used 11 vCPU-minutes.", "Of these, the runs added for a study of the band edges with spin–orbit coupling (methods run: r²SCAN+SOC) used 2.4 vCPU-minutes.", "A calculation may also rest on runs that weren't added for it."]}}